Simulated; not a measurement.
{"property": "core-level binding energies and their shifts (XPS)", "surface": "bare TiN(100)", "species": "MeOH (methanol), adsorbed whole. Its O is bonded to 1 Ti of the surface.", "structure_from": "r²SCAN+rVV10 in our DFT code relaxed it, after a search with a learned potential. It's the lowest structure found in which the adsorbate stays whole, and its reactions, which may lead lower, weren't searched for. In that functional it lies at -0.84 eV from the clean slab and the free adsorbate.", "series": ["Core levels after adsorption of water and the alcohols, ROH, on bare TiN(100), changing the group R", "Core levels after adsorption of MeOH on the bare (100) faces of cubic nitrides and carbides, changing the compound", "Core levels after adsorption of MeOH on the metals, nitrides and oxides that meet in selective deposition, changing the surface"], "slab": "The slab was cut from the bulk crystal, with 4 atomic layers. The lowest 2 are held at the bulk's places. Here its cell has 52 Ti, 52 N, C, O and 4 H in all, on 1.16 nm², which makes 0.86 of the added species per nm².", "definition": "A binding energy is the energy that takes one electron out of that atom's core shell, with the other electrons relaxed and the nuclei held, as in the main line of an X-ray photoelectron spectrum (XPS). It counts from the Fermi level. For a shift from a gas, the clean face's work function is added. A shift is this line less the other, so that a positive one is a higher binding energy. Its initial-state part is the change in the depth of the shell's Kohn–Sham level without a hole, and its final-state part is the rest, which is negative where the hole is better screened. Satellites, multiplets and vibrations are left out.", "method": "Plane-wave PAW DFT in VASP 6.6.1, in r²SCAN, RPBE and PBEsol, all on that one structure, with a cutoff of 450 eV, real-space projectors, Gaussian smearing of 0.15 eV, a Γ-centred 3×3 mesh, and the Coulomb kernel cut off across the vacuum. The PAW files are Ti_sv, N_GW, C, O and H. Each energy is the difference of two self-consistent total energies, with and without the hole (ΔSCF). The hole is spherical and has no spin, and the rest of the core is frozen. The runs have no spin. The electron goes to the Fermi level. Our own classical correction, for a charge and its mirror image with the calculated dipole, takes out the repulsion of the hole's periodic images. Charges are Bader's, from critic2, and count the hole's own. They're only a rough guide to a shift, since a hole makes its atom's basin swell, and the border between two atoms of one element moves easily. So a species' gain of Bader electrons overstates what the hole draws from the slab, most of all where its atom is bonded to the surface. A bond here is a distance within about 0.4 Å of the sum of two covalent radii.", "scale": "The calculation gives only differences, so each functional is made to match one measured line of each element, which no shift depends on: O 1s at 539.9 eV in H2O gas (as given by Ozaki et al., 2016); C 1s at 290.84 eV in CH4 gas (as given by Wang and Chong, 2025); Ti 2p3/2 at 453.8 eV from the Fermi level in titanium (as given by the X-Ray Data Booklet); N 1s at 405.52 eV in NH3 gas (as given by Jana and Herbert, 2023).", "known_errors": "Our lab check was on faces of metals, clean and with atoms or small molecules. r²SCAN missed 19 measured shifts of the substrate's own top atoms by 0.07 eV on average, or 20% of their mean size (RPBE by 0.06 eV and PBEsol by 0.06 eV), and by 0.1 at most, and had the right sign in 15 of the 15 of 0.2 eV or more. It missed 34 binding energies by 0.20 eV on average, or 0.05% (RPBE by 0.26 eV and PBEsol by 0.27 eV), and by 0.7 at most. In a change of those from one species or surface to another it missed by 0.29 eV, or 23% of the changes' mean size. That met our own marks. It had no case like this one, with such a species on this sort of substrate, so these values' errors may be larger. The scale of Ti is set in a metallic crystal, and carries over to other materials less well. On such scales r²SCAN's binding energies of gases were off from measurements by -0.1 to +0.1 eV for Sn, -1.2 to -0.3 eV for Ti, -1.1 to -0.3 eV for Cr, +0.3 to +0.4 eV for Fe and +0.2 to +0.9 eV for Co (at most 0.3%), and no other element was tested. A distance between such a line and another element's has that error too, and shifts between like compounds should be surer. On the molecules by which we chose the PAW files, r²SCAN's shifts differed on average from those of all-electron PySCF, whose whole core relaxes, by 0.03 eV for O (2%; 8 molecules; 0.05 eV in the final-state part alone), 0.05 eV for C (1%; 10 molecules; 0.03 eV in the final-state part alone), 0.09 eV for Ti (3%; 3 molecules; 0.10 eV in the final-state part alone) and 0.04 eV for N (1%; 8 molecules; 0.02 eV in the final-state part alone). In tests on Al, Cu or Ru, a line moved by 0.02 eV on average and 0.07 at most with the holes twice as far apart, at the same coverage (6 holes, in PBEsol); by 0.01 eV on average and 0.02 at most with a finer k-mesh (6 holes, in PBEsol); by 0.04 eV on average and 0.14 at most with a cutoff of 600 eV and exact projectors (6 holes, in r²SCAN). At the top of a tall species the holes' distance moved one by 0.11 eV. No thicker slab of a metal was tested. No shift of a surface species from a free molecule was checked against measurements, and such a one also has the error of the face's vacuum level. The lines are for this coverage, and include the field of the species in the other cells. In three PBEsol tests outside metals, a quarter of the coverage moved a line by 0.14 to 0.37 eV, or 14 to 27% of the species' change to the vacuum level. A line also depends on its structure: bonds 0.02 Å shorter moved one molecule's Hf 4f by 0.22 eV.", "substrate": {"about": "Its own lines are of a hole in a supercell of 128 atoms of the bulk crystal, at the slab's calculated lattice. The scales' crystals have lattices of their own, so even a pure metal's line can differ a little from the one that sets its scale.", "binding_energy_eV": {"Ti 2p3/2": {"r²SCAN": 454.73, "RPBE": 454.75, "PBEsol": 454.76}, "N 1s": {"r²SCAN": 397.22, "RPBE": 397.22, "PBEsol": 397.43}}, "clean_face's_work_function_eV": {"r²SCAN": 2.71, "RPBE": 2.63, "PBEsol": 2.91}, "work_function_with_the_species_in_r²SCAN_eV": 2.29}, "lines": [{"line": "O 1s", "atom": "O1", "which_is": "O in MeOH, bonded to H and C, and to Ti of the surface", "atoms_like_it_with_itself": 1, "bond_lengths_ang": {"H": [0.97], "C": [1.43], "surface Ti": [2.25]}, "height_over_the_clean_face's_outermost_heavy_atom_ang": 2.2, "binding_energy_eV": {"r²SCAN": 534.45, "RPBE": 534.3, "PBEsol": 534.32}, "shifts": [{"from": "free MeOH's O bonded to H and C", "eV": {"r²SCAN": -1.94, "RPBE": -2.16, "PBEsol": -1.95}, "initial-state_part_in_r²SCAN_eV": 1.35, "final-state_part_in_r²SCAN_eV": -3.29}], "in_r²SCAN": {"bader_charge_without_and_with_the_hole_e": [-1.22, -0.92], "species'_gain_of_bader_electrons_with_the_hole": 0.72, "correction_for_the_hole's_images_already_included_eV": 0.0}}, {"line": "C 1s", "atom": "C2", "which_is": "C in MeOH, bonded to 3 H and O", "atoms_like_it_with_itself": 1, "bond_lengths_ang": {"H": [1.09, 1.09, 1.09], "O": [1.43]}, "height_over_the_clean_face's_outermost_heavy_atom_ang": 3.0, "binding_energy_eV": {"r²SCAN": 287.91, "RPBE": 287.69, "PBEsol": 287.63}, "shifts": [{"from": "free MeOH's C bonded to 3 H and O", "eV": {"r²SCAN": -1.88, "RPBE": -2.12, "PBEsol": -1.94}, "initial-state_part_in_r²SCAN_eV": 0.74, "final-state_part_in_r²SCAN_eV": -2.62}], "in_r²SCAN": {"bader_charge_without_and_with_the_hole_e": [0.48, -0.72], "species'_gain_of_bader_electrons_with_the_hole": 0.67, "correction_for_the_hole's_images_already_included_eV": 0.0}}, {"line": "Ti 2p3/2", "atom": "Ti3", "which_is": "surface Ti bonded to 5 N, and to O of the species", "atoms_like_it_with_itself": 1, "bond_lengths_ang": {"N": [2.06, 2.11, 2.12, 2.13, 2.14], "species O": [2.25]}, "height_over_the_clean_face's_outermost_heavy_atom_ang": -0.1, "binding_energy_eV": {"r²SCAN": 454.89, "RPBE": 454.88, "PBEsol": 454.88}, "shifts": [{"from": "the substrate's own line", "eV": {"r²SCAN": 0.16, "RPBE": 0.12, "PBEsol": 0.13}, "initial-state_part_in_r²SCAN_eV": 0.25, "final-state_part_in_r²SCAN_eV": -0.09}], "in_r²SCAN": {"bader_charge_without_and_with_the_hole_e": [1.87, 1.49], "correction_for_the_hole's_images_already_included_eV": 0.0}}], "agreement_of_the_functionals": {"shifts_whose_sign_they_agree_on": 3, "shifts_whose_sign_they_disagree_on": 0, "their_mean_span": "0.16 eV, or 12% of the shifts' mean size"}, "clean_face's_top_atoms'_binding_energies_in_r²SCAN_eV": ["Ti bonded to 5 N, 0.2 Å deep: 454.80", "Ti bonded to 6 N, 2.2 Å deep: 454.55"], "structure": {"about": "In Å, with z along the outward normal. The atoms with lines are numbered, and the rest of the species and the slab's nearest atoms follow.", "cell_ang": [[10.77, 0.0, 0.0], [0.0, 10.77, 0.0], [0.0, 0.0, 21.0]], "atoms": ["O1 0.00 0.00 0.00", "C2 0.91 -0.74 0.83", "Ti3 0.18 0.03 -2.25", "H 0.61 -0.65 1.88", "H 0.95 -1.79 0.53", "H 1.88 -0.28 0.69", "H -0.89 -0.38 0.06", "N 0.16 0.02 -4.30", "N 2.24 0.43 -2.15", "N -0.25 2.10 -2.18", "N 0.58 -2.07 -2.17", "N -1.92 -0.40 -2.14", "Ti 2.22 0.43 -4.31", "Ti -1.90 -0.39 -4.31", "Ti -0.25 2.08 -4.32", "Ti 0.57 -2.04 -4.32", "Ti 1.82 2.51 -2.32", "Ti 2.65 -1.64 -2.32", "Ti -2.32 1.68 -2.32", "Ti -1.50 -2.48 -2.32"]}, "run_times": ["the ground state of a slab in VASP, in PBEsol and then RPBE and then r²SCAN (110 atoms): 3,025 s on 16 vCPUs (AMD EPYC).", "a core hole of a slab in VASP, in PBEsol and then RPBE and then r²SCAN, 3 runs (110 atoms): 3,375 to 4,215 s each on 16 vCPUs (AMD EPYC)."]}